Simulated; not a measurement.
{"formula": "ZnF2", "space_group": "P4_2/mnm", "property": "the optical frequencies, with the atoms that move in each", "method": {"name": "lattice dynamics at Γ, starting from the crystal as relaxed in B3LYP", "program": "our DFT code", "run_in": "B3LYP", "as_run": ["Our DFT code calculated the vibrations at Γ by perturbation theory in B3LYP, for the relaxed crystal."], "in_general": "The harmonic frequencies at the zone centre of the primitive cell are calculated in the ground state's own method and magnetic order, for a metal or an insulator. They leave out the longitudinal shift, anharmonicity and the rest of the zone, so they can't show that a crystal is stable. Against 15 or more crystals' measurements, r²SCAN's and HSE06's highest frequency was typically 2 or 3% off, more if soft. Our DFT code gives the force constants, or VASP the forces on displaced atoms, from which our own scripts take them. The scripts impose the crystal's symmetry and the acoustic sum rule, and find the modes."}, "notes": ["Our DFT code calculated the vibrations at Γ by perturbation theory in B3LYP, for the relaxed crystal."], "values": {"lowest_optical_vibration_at_Γ_in_cm⁻¹": 80, "highest_vibration_at_Γ_without_the_longitudinal_shift_in_cm⁻¹": 503}, "structure": {"cell": {"a": 4.772, "c": 3.162}, "sites": [["Zn", "2a", 0, 0, 0], ["F", "4f", 0.3039, 0.3039, 0]], "relaxed_in": "B3LYP", "starting_structure": "a measured one from the Crystallography Open Database"}, "notes_on_the_results": {"notes": ["Optical vibrations at Γ in cm⁻¹, each with the element that has the largest share of its kinetic energy: 80 (100% F), 120 (86% Zn), 172 (×2, 72% F), 230 (×2, 100% F), 234 (×2, 98% Zn), 256 (100% F), 276 (63% F), 320 (100% F), 339 (86% F), 357 (×2, 90% F), 503 (100% F). In a polar crystal these are the transverse frequencies.", "Each element's frequency in cm⁻¹, if one of its atoms moved in every primitive cell, all in step, with the other atoms held, as a root mean square over sites and directions: Zn 186 and F 282. That leaves out the forces between an atom and its own copies, the nearest 3.2 Å away, so an atom that moved alone could be far faster. The root mean square of all the frequencies at Γ, with the three acoustic ones as zero, is 254 cm⁻¹."]}, "run_times": {"this_calculation": ["Our DFT code, B3LYP DFPT Γ-point phonons with their ground state (6 atoms, 175 k-points): 2.1 min on 16 vCPUs (Intel Xeon)."]}}